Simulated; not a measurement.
{"formula": "InV(BF4)F2", "space_group": "P1", "property": "effective masses", "method": {"name": "r²SCAN+U+rVV10 without spin–orbit coupling or phonons, as the bare bands' conductivity masses, averaged over each edge's carriers at 300 K", "program": "The DFT code and BoltzTraP2 26.3.1", "known_error": "We have no test on magnets or on bands as narrow as its holes', whose masses depend strongly on the functional and the U, and whose real carriers often hop as small polarons."}, "notes": ["A carrier's mass is the harmonic mean over directions.", "The distance to the next band is the least at one k-point, among the states within 0.1 eV of the edge.", "A density-of-states mass is that of one band with both spins which would hold as many carriers.", "Spin–orbit coupling on its heavy atoms can change the masses markedly.", "The moments are held in their order, which a real crystal may have lost at 300 K. Another order, even of nearly the same energy, can halve or double a heavy mass.", "Values are capped at 50 mₑ. A heavier mass is only rough, and the interpolation's noise can make it far too light.", "These masses can depend strongly on the U, and with the same U two codes differed by a quarter in one of our tests. Real carriers in such a crystal may hop as small polarons, which are left out.", "Coordinates of k are in the reciprocal axes of the conventional cell.", "The remaining notes are on the crystal's structure and ground state.", "In our tests on five chlorides and bromides, the gap in r²SCAN with a U was up to 1.5 eV too narrow. We have tested no fluoride, whose gap may be several eV too narrow.", "r²SCAN+U+rVV10 can choose the wrong magnetic order, or give one to a crystal that really has none."], "caution": "Some of these results are doubtful; see the notes after them.", "values": {"electron_mass_mₑ": 1.0, "electron_masses_by_direction_mₑ": {"at 10° from the normal to the ac plane": 0.65, "at 21° from the normal to the bc plane": 1.1, "at 16° from c": 1.9}, "electron_mass_within_layers_mₑ": 0.84, "electron_density_of_states_mass_mₑ": 0.73, "effective_density_of_conduction_states_at_300_K_per_cm3": 1.6e+19, "conduction_bottom_at": "zone-boundary point k = (0, 0.5, 0)", "distance_to_the_next_conduction_band_of_its_spin_eV": 0.94, "distance_to_the_conduction_bottom_of_the_other_spin_eV": 0.06, "hole_mass_mₑ": "over 50", "hole_masses_by_direction_mₑ": {"at 15° from [111]": "over 50", "at 17° from [1−1−1]": "over 50", "at 12° from [01−1]": "over 50"}, "hole_mass_within_layers_mₑ": "over 50", "hole_density_of_states_mass_mₑ": 25, "effective_density_of_valence_states_at_300_K_per_cm3": 3.1e+21, "valence_top_at": "zone-boundary point k = (0, 0.5, 0.5)", "distance_to_the_next_valence_band_of_its_spin_eV": 0.17, "distance_to_the_valence_top_of_the_other_spin_eV": 1.23}, "structure": {"cell": {"a": 4.737, "b": 5.446, "c": 5.947, "alpha": 87.36, "beta": 85.99, "gamma": 66.5}, "sites": [["In", "1a", 0, 0, 0], ["V", "1a", 0.2777, 0.299, 0.4148], ["B", "1a", 0.6987, 0.6729, 0.5196], ["F", "1a", 0.0254, 0.0971, 0.358], ["F", "1a", 0.4634, 0.5836, 0.5056], ["F", "1a", 0.4974, 0.2093, 0.1134], ["F", "1a", 0.58, 0.9405, 0.5802], ["F", "1a", 0.8707, 0.6397, 0.3092], ["F", "1a", 0.9098, 0.5139, 0.6762]], "relaxed_in": "r²SCAN+U+rVV10 (U = 1 eV on V)", "starting_structure": "a calculated one from the Alexandria database"}, "ground_state": {"method": "r²SCAN+U+rVV10", "program": "dft", "energy_above_hull_meV_per_atom": 146, "magnetic_order": "ferromagnetic", "kind_of_order_is_decided_in_this_method": false}, "notes_on_the_results": {"notes": ["The valence band comes within 0.02 eV of its top at the zone-boundary point k = (0, 0.5, 0) too.", "Holes, whose edge lies at the zone-boundary point k = (0, 0.5, 0.5): 78 mₑ at 15° from [111], 120 at 17° from [1−1−1] and 310 at 12° from [01−1], with a harmonic mean of 120. Within the layers the mass runs from 86 mₑ at 9° from a to 170 at 9° from the normal to the ac plane, with a harmonic mean of 110. Their band comes within 0.02 eV of that edge at the zone-boundary point k = (0, 0.5, 0), where the gap counts as direct. Their density-of-states mass, that of one band with both spins which would hold as many carriers as all their valleys do, is 24.9 mₑ. At the edge's own wavevector, the next band of its spin lies 0.23 eV lower. Among the states within 0.1 eV of the edge, that vertical distance falls to about 0.17 eV. The other spin's edge lies about 1.23 eV lower.", "HSE06 puts the valence top at zone-boundary point k = (0.5, 0, 0), so the holes' masses may differ from these.", "The remaining notes are on the crystal's structure and ground state.", "The magnetic order is undecided, since the lowest states are too close to rank with confidence."]}, "run_times": {"this_property": ["r²SCAN+U+rVV10 single point with band energies, 5 runs (9 atoms, 288 k-points, spin-polarised): from 25 s (bands at 298 k-points) to 37 s (bands at 320 k-points) on 16 vCPUs (AMD EPYC), summing to 2.6 min.", "BoltzTraP2, band interpolation and Boltzmann transport (9 atoms, 5 bands, 719 irreducible k-points): 17 s on 4 vCPUs (AMD EPYC).", "Together these used 43 vCPU-minutes."]}}